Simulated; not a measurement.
{"formula": "FrYZnPo3", "space_group": "Cmcm", "property": "Bader charges", "method": {"name": "r²SCAN+rVV10, with Bader's analysis of the density", "program": "our DFT code", "known_error": "In our tests on over 100 crystals, our DFT code's and VASP's mean charges of an element differed by 0.01 e in the median, and by about 0.3 e at most, in perchlorates, where our DFT code's match a calculation with all the electrons."}, "notes": ["Sites are numbered by element in the order of the structure's list, and are given only where an element's atoms differ by 0.05 e or more.", "A Bader charge is not an oxidation state: in a salt it's usually smaller, and in an alloy it also counts how the atoms share the space.", "Our own script averages the atoms' charges, and gives any maximum of the density on a bond between two like atoms of a non-metal or metalloid to those atoms.", "The values leave out spin–orbit coupling.", "The remaining notes are on the crystal's structure and ground state.", "Nearly all the compounds of Fr and Po from which the hull is built are copies of like elements' compounds, so a missing competing phase is likelier than usual.", "The ground state's two gaps alone don't show whether spin–orbit coupling has inverted the bands.", "Without spin–orbit coupling, the gap in r²SCAN+rVV10 of a compound of Pb, Bi or Po can be far wider than the real one, as it is in PbTe and Bi₂Te₃.", "With spin–orbit coupling a gap in r²SCAN+rVV10 is usually too narrow, unless the bands are inverted, so it needn't be nearer the real one than the gap without."], "values": {"mean_charges_e": {"Fr": 0.76, "Y": 1.81, "Zn": 0.42, "Po": -1.0}, "charges_of_unlike_sites_e": {"Po1": -0.94, "Po2": -1.02}, "mean_basin_volumes_Å3": {"Fr": 44.2, "Y": 17.0, "Zn": 18.1, "Po": 50.7}}, "structure": {"cell": {"a": 4.484, "b": 17.358, "c": 11.892}, "sites": [["Fr", "4c", 0, 0.2543, 0.25], ["Y", "4a", 0, 0, 0], ["Zn", "4c", 0, 0.5406, 0.25], ["Po", "4c", 0, 0.9411, 0.25], ["Po", "8f", 0, 0.3766, 0.5545]], "relaxed_in": "r²SCAN+rVV10", "starting_structure": "a guess, made by putting other elements into another crystal's structure, with its cell estimated from like compounds, by learned potentials and a fit to DFT's volumes"}, "ground_state": {"method": "r²SCAN+rVV10", "program": "our DFT code", "energy_above_hull_meV_per_atom": 0, "magnetic_order": "none"}, "run_times": {"this_property": ["Our DFT code, r²SCAN+rVV10 single point with Bader charges (12 atoms, 120 k-points): 37 s on 16 vCPUs (Intel Xeon)."]}}